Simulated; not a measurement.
{"formula": "CaZrSi2O7", "space_group": "C2", "property": "point defect", "of": {"defect": "Li on Ca's site"}, "method": {"name": "r²SCAN supercell at one k-point, searched from several starting structures in PBEsol, corrected for its size, and set against HSE06's band edges", "program": "VASP 6.6.1, with our DFT code for the band edges and the permittivity, and pydefect 0.10.1 for the correction", "known_error": "Twenty-four acceptors' levels were 0.26 eV from measured ones on average, and mostly too deep, and localised holes were up to 0.8 eV too deep; formation energies were 0.5 eV off for Schottky and Frenkel pairs, nearly all in halides, and a like calculation of neutral oxygen vacancies was 0.8 eV off."}, "notes": ["Charges from +1 to −1 were calculated, in a supercell of 88 atoms whose images lie 10.5 Å apart. There, at one mean-value k-point, away from Γ, VASP relaxed ten defect structures with PBEsol, and then, with r²SCAN, the best at each charge that the defect held. A relaxation stops, often at its first step in the second functional, once it is predicted to gain under 4 meV more in the first or 8 meV in the second, and that gain is counted. One that runs out of steps may have up to 50 meV left. The size correction (after Kumagai and Oba) uses a static permittivity of 8.8 to 15.3 by axis.", "The remaining notes are on the crystal's structure and ground state.", "The gap in r²SCAN is typically 20 to 30% too narrow, by our tests."], "caution": "Some of these results are doubtful; see the notes after them.", "values": {"host_band_gap_eV": 6.59, "stable_charges": [0, -1], "further_charges_may_be_stable": true, "transition_levels": [{"charges": "0/-1", "above_valence_band_eV": 1.49, "below_conduction_band_eV": 5.11, "kind": "hole localised at the defect"}], "formation_energy_with_fermi_level_at_valence_band_top_eV": {"0": 1.88, "-1": 3.37}, "formation_energy_with_fermi_level_in_mid_gap_eV": 0.07, "growth_for_these_energies": {"favours_the_defect": "most", "chemical_potentials_from_elements_at_0_K_eV": {"Li": -3.11, "Ca": -6.19}, "in_equilibrium_with": ["the phases into which the crystal would decompose, in its place", "O₂ gas at 1000 K and 1 bar", "solid CaSiO₃ from the Materials Project", "solid Li₂Si₂O₅ from the Materials Project"]}, "unpaired_electrons": {"0": 1, "-1": 0}, "capture_of_a_carrier": {"charge_before": 0, "captures": "electron", "zero_phonon_line_eV": 5.11, "relaxation_energy_eV": 1.51, "mean_phonon_energy_meV": 73, "huang_rhys_factor": 20.7, "classical_barrier_to_nonradiative_capture_eV": 2.14, "emission_peak_if_radiative_eV": 3.6, "emission_width_at_300_K_eV": 0.83}}, "structure": {"cell": {"a": 6.855, "b": 8.675, "c": 4.69, "beta": 101.52}, "sites": [["Ca", "2a", 0, 0, 0], ["Zr", "2a", 0, 0.6084, 0], ["Si", "4c", 0.2132, 0.2858, 0.4186], ["O", "2b", 0, 0.2338, 0.5], ["O", "4c", 0.1247, 0.7929, 0.2802], ["O", "4c", 0.1909, 0.4469, 0.2366], ["O", "4c", 0.235, 0.6464, 0.7872]], "relaxed_in": "r²SCAN", "starting_structure": "a measured one from the Crystallography Open Database"}, "ground_state": {"method": "r²SCAN", "program": "our DFT code", "energy_above_hull_meV_per_atom": 9, "magnetic_order": "none"}, "notes_on_the_results": {"notes": ["Aligned by the mean electrostatic potential, HSE06's valence-band top lies 0.82 eV below r²SCAN's, and its conduction-band bottom 0.42 eV above r²SCAN's, whose gap is 5.36 eV with the supercell's settings. Unless it is said below, a deep level stays put while those edges move, so its depth changes by that edge's shift.", "At the level (0/−1) the hole is localised on a single O (one with 1 Li, 1 Si and 1 Zr neighbours). Its energy is taken from the orbital that it empties, in the distorted cell with that orbital filled, since r²SCAN would spread it out, and moves with the valence-band top from r²SCAN to HSE06. It isn't known whether the defect can turn positive, since no starting structure put a second hole into the first one's distortion.", "At a charge of −1, it has 5 O at 2.11 to 2.72 Å, where Ca had 6 O at 2.28 to 2.62 Å (of which 1 O is now 2.94 Å away). At a charge of 0 the defect has the localised hole. 81% of its orbital is on one O. The O's bond to Si, of 1.61 Å, lengthens by 0.07 Å, its bond to Zr, of 2.10 Å, lengthens by 0.24 Å, and its bond to Li, of 2.12 Å, lengthens by 0.25 Å.", "These energies put the crystal 9 meV per atom above its competing phases of other formulas, which is within the functional's error, so it is taken as level with them, which narrows the chemical potentials' range or fixes them.", "At a charge of 0 the defect can capture an electron from the conduction-band bottom, which frees 5.11 eV. The atoms then move, by 2.5 amu^½ Å in mass-weighted distance, and give 1.51 eV to phonons, so the emission peaks at 3.60 eV. Of that relaxation, 0.40 eV is the correction for the cell's size, mostly for the ions' polarisation beyond it. The motion and its forces are only those within the cell. By the forces that set off that motion, the phonons' mean energy is 73 meV, and so the Huang–Rhys factor is 21. That makes the band 0.78 eV wide at half its height in the cold, and 0.83 eV at 300 K. The two states' parabolas cross 2.1 eV up, which is the classical barrier to capture without light. Any error in HSE06's gap passes into these energies. Stiff modes rule the phonons' mean energy, so the Huang–Rhys factor is a lower bound. The electron is taken from its band's edge, though by this method it first traps itself in this crystal, by 0.90 eV, which would lower the zero-phonon line by as much. In our tests in GaN, this method's emission peaks were 0.15 to 0.9 eV too low.", "By this method a hole also traps itself in the perfect crystal, by 0.98 eV, so no more than the rest of its depth binds it to the defect.", "With the Fermi level at the valence-band top, the formation energy is 3.92 eV at a charge of +1. By these runs that charge is never stable, and in a larger cell the defect may not keep it.", "O₂ is taken as no richer than at 1000 K and 1 bar, and all else is at 0 K. With the Fermi level less than 3.23 eV below the conduction-band bottom its energy is below zero, so it would form until it had pushed the Fermi level back.", "Only the nearest neighbours are listed, so longer bonds may be left out. HSE06 often makes so wide a gap too narrow, by a few tenths of an eV or, in the widest, by over 2 eV, so levels may lie further from one edge or both than is given, and one just inside the true gap may be missed. The edges' error also passes into the formation energies of charged states, and of those with a shallow or localised carrier."]}, "run_times": {"this_property": ["Our DFT code, r²SCAN single point (11 atoms, 75 k-points): 9 s on 4 vCPUs (AMD EPYC).", "Our DFT code, HSE06 single point with band energies (11 atoms, 36 k-points, bands at 3 k-points): 34 s on 16 vCPUs (AMD EPYC).", "Our DFT code, r²SCAN single point with band energies (11 atoms, 144 k-points, bands at 4 k-points): 11 s on 4 vCPUs (AMD EPYC).", "Our DFT code, r²SCAN DFPT Γ-point phonons, permittivity and Born charges with their ground state (11 atoms, 75 k-points, further k-points of its own for the field's response): 24 s on 16 vCPUs (AMD EPYC).", "pydefect, finite-size charge corrections, 18 runs: 2 to 3 s each on 4 vCPUs (AMD EPYC), summing to 39 s.", "Its runs, timed or not, include those on the perfect crystal, and any on an element, but not those behind its hull of competing phases."]}}